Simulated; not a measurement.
{"formula": "AcSnRuO6", "space_group": "P-31c", "property": "magnetic ground state among collinear orders", "method": {"name": "r²SCAN", "program": "dft", "known_error": "On insulators without a U in our tests, it told rightly whether a magnet has a net moment or is an antiferromagnet in 124 of 135, missed measured ordered moments by 0.4 μB on average, and gave an order to 9 of 22 that really have none."}, "notes": ["The moments are spins alone, and a site's is that within a sphere whose radius is about 0.4 of its atom's shortest bond. That holds only a third to three quarters of a 4d or 5d ion's spin.", "The values with spin–orbit coupling rest on a further run, with no atom moved and the spins started along c. All the others leave it out.", "The magnetic orders were compared without spin–orbit coupling, which is strong on Ru, and can change which is lowest."], "caution": "Some of these results are doubtful; see the notes after them.", "structure": {"cell": {"a": 5.326, "c": 10.699}, "sites": [["Ac", "2b", 0, 0, 0], ["Sn", "2c", "1/3", "2/3", 0.25], ["Ru", "2d", "2/3", "1/3", 0.25], ["O", "12i", 0.0153, 0.3817, 0.6464]], "relaxed_in": "r²SCAN", "starting_structure": "a calculated one from the Alexandria database"}, "values": {"magnetic_order": "antiferromagnetic", "kind_of_order_is_decided_in_this_method": true, "net_moment_μB_per_formula_unit": 0.0, "site_moments_μB": {"Ru": [1.6, -1.6], "O": [0.1, -0.1]}, "with_spin_orbit": {"sizes_of_spin_moments_μB": {"Ru": 1.59}}, "without_it_on_the_same_k_points": {"sizes_of_spin_moments_μB": {"Ru": 1.6}}, "list_of_orders": [{"order": "the ground state's order (spins opposed in 2/3 of the Ru–Ru pairs at 5.33 Å and 1/3 at 6.17 Å)", "energy_meV_per_magnetic_atom": -19.2}, {"order": "spins opposed in 2/3 of the Ru–Ru pairs at 5.33 Å and half at 6.17 Å", "energy_meV_per_magnetic_atom": -17.9}, {"order": "spins opposed in 2/3 of the Ru–Ru pairs at 5.33 Å and 2/3 at 6.17 Å", "energy_meV_per_magnetic_atom": -16.5}, {"order": "spins opposed in none of the Ru–Ru pairs at 5.33 Å and all at 6.17 Å", "energy_meV_per_magnetic_atom": -4.9}, {"order": "parallel spins", "energy_meV_per_magnetic_atom": 0}]}, "ground_state": {"method": "r²SCAN", "program": "dft", "energy_above_hull_meV_per_atom": 0}, "notes_on_the_results": {"notes": ["By their coarse meshes of k-points, the list's energies can be several meV off.", "Spins are opposed in 2/3 of the Ru–Ru pairs at 5.33 Å and in 1/3 at 6.17 Å. The spins form (100) layers 1.5 to 3.1 Å apart, two up and two down.", "This is the lowest state found from seven collinear starts. The list's distances and energies, per Ru, are from rougher runs with fewer k-points, on the structure relaxed from parallel spins. With the two compared states relaxed and with the full k-points, this state lies 19.4 meV per Ru below parallel spins. The list leaves out further states, from −2.5 up.", "Without a U, the gap in r²SCAN of a compound with moments on an open d shell can be several times too narrow."]}}